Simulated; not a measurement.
{"formula": "SmZn3P3", "space_group": "P6_3/mmc", "property": "refractive index and optical absorption", "method": {"name": "r²SCAN by independent particles, moved to HSE06's gap, without excitons, local fields, phonons or spin–orbit coupling", "program": "our DFT code"}, "notes": ["The 4f electrons of Sm are held in the core, so every transition from or to them is missing, and the real crystal can absorb light below these onsets.", "The onsets share the error of HSE06's gap. In our tests on six semiconductors with 4f electrons in the core, HSE06's gap was narrower than the measured one, mostly an edge of absorption, by 0.35 eV on average and by up to 0.6.", "The remaining notes are on the crystal's structure and ground state.", "Sm is calculated as trivalent, with its 4f electrons held in the core, so their moment and levels are left out. Its PAW file is pslibrary's, regenerated with an added f projector that was set by agreement with VASP.", "Sm's empty 4f level may really lie below the conduction band, and narrow the gap."], "caution": "Some of these results are doubtful; see the notes after them.", "values": {"refractive_index_at_long_wavelengths": 3.38, "electronic_permittivity": 11.4, "refractive_index_at_589_nm": 4.38, "refractive_index_at_589_nm_by_polarisation": {"across c": 4.14, "along c": 4.83}, "birefringence_at_long_wavelengths": 0.057, "birefringence_at_589_nm": 0.697, "abbe_number": null, "onset_of_direct_absorption_at_1_per_μm_eV": 1.97, "onset_above_band_gap_eV": 1.38, "onset_of_direct_absorption_at_10_per_μm_eV": 2.14, "direct_absorption_at_589_nm_per_μm": 7.7, "efficiency_of_an_ideal_solar_cell_0.5_μm_thick_by_direct_absorption_percent": 4.2}, "structure": {"cell": {"a": 4.001, "c": 19.919}, "sites": [["Sm", "2a", 0, 0, 0], ["Zn", "2c", "1/3", "2/3", 0.25], ["Zn", "4f", "1/3", "2/3", 0.6296], ["P", "2d", "1/3", "2/3", 0.75], ["P", "4f", "1/3", "2/3", 0.087]], "relaxed_in": "r²SCAN", "starting_structure": "a calculated one from the Materials Project"}, "ground_state": {"method": "r²SCAN", "program": "our DFT code", "energy_above_hull_meV_per_atom": 0, "magnetic_order_without_4f_moments": "none"}, "notes_on_the_results": {"notes": ["Every transition is moved up by 0.46 eV, which makes the least direct gap 1.79 eV, as in HSE06. The band gap in HSE06 is 0.59 eV, and without phonons nothing is absorbed between the two.", "The transition across r²SCAN's least direct gap, at Γ, is weak: its Kane energy 2|p|²/m is 0.26 eV, as a mean over polarisations (0.39 across c and 0.00 along c). That is summed over the 2 transitions within about 0.03 eV of the lowest. The first transition at that point whose mean Kane energy is 1 eV or more lies 0.24 eV higher.", "Some polarisation reaches 1 per μm at 1.96 eV, and at 2.06 eV all of them do, a spread of 0.10 eV. By axis, it is first reached at 1.96 eV across c and 2.06 eV along c.", "Up to 9 eV, the mean ε₂, smoothed, has peaks of 18 at 3.2 eV and 15 at 5.0 eV.", "Light of 589 nm lies above the direct gap, so the index there is the real part of a complex one, which we haven't tested and which can change fast with the wavelength. The mean index rises by 0.3232 from 656 to 486 nm, for an Abbe number of 10.5, which doesn't count, since the crystal absorbs at or near those wavelengths.", "Sunlight (AM1.5G) offers 62.7 mA/cm² above the band gap of 0.59 eV, of which a film 500 nm thick on a mirror, with no reflection at its front, absorbs 15.8 by direct transitions. With only the radiative loss of a perfect absorber with that gap, a film's efficiency would be 4.2%. With so indirect a gap a real film also absorbs with a phonon's help, as silicon does, and could be far more efficient.", "The remaining notes are on the crystal's structure and ground state.", "In r²SCAN, a gap as narrow as this crystal's is often half the real one, or less."], "on_the_method": {"known_error": "We have no test with 4f electrons held in the core, and in our tests on 54 other crystals with direct gaps over 1.2 eV, it missed the refractive index measured below the gap by 3% on average."}}, "run_times": {"this_property": ["Our DFT code, HSE06 single point with band energies (14 atoms, 98 k-points, bands at 2 k-points): 2.1 min on 16 vCPUs (AMD EPYC).", "Our DFT code, r²SCAN single point with independent-particle optics, 2 runs (14 atoms, 162 k-points): 22 s (1 k-point for the optics, 30 empty bands) and 15 min (64 empty bands) on 4 vCPUs.", "Together these used 96 vCPU-minutes."]}}